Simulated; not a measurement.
{"stack_from_the_bottom_up": "Cu(111) | one sheet of 2H-MoS2 | Cu(111)", "subject": "The electrical resistance and the adhesion of a thin crystalline layer between two conductors, as at the floor of a via in a chip's wiring.", "series": ["Conductors on both sides of one sheet of 2H-MoS2 (what changes is the conductor, and with it the match of the lattices)", "Liners between two crystals of Cu(111) (what changes is the liner, which is one sheet, a film of about 1 nm, or a few such films)"], "method": {"structure": "Plane-wave PAW r²SCAN+rVV10 in our DFT code, at 0 K, with a smooth cutoff centred on 450 eV and no spin–orbit coupling. The slab has 226 atoms and 104 Å², with vacuum beyond it and a dipole correction. Its crystals share one plane lattice, at which each bulk was relaxed along the normal. Each lead's outer planes keep that bulk's spacing, and the upper ones move as one block. The rest was relaxed with 8 k-points in the plane and 0.2 eV of Gaussian smearing, without spin.", "search": "The learned potentials PET-MAD-XS and PET-MAD proposed forms, in 360 relaxations and short anneals. Those varied each crystal's translation and twin, and the number of each lead's atoms at its face (by whole formula units), which come from or go to its bulk. 2 of 2 independent searches ended within 0.01 J/m² of PET-MAD's lowest. r²SCAN+rVV10 relaxed 6 forms, and the lowest that kept both leads' crystals whole is given, whose start PET-MAD had put 0.01 J/m² over its own. The faces, their terminations and orientation, and the repeat were chosen, and not searched. The interfaces were kept sharp, so mixing and reaction weren't tried.", "resistance": "Landauer transmission at zero bias between two semi-infinite perfect crystals, from plane-wave PAW DFT in our DFT code, in r²SCAN, PBEsol and LAK (the meta-GGA of Lebeda, Aschebrock and Kümmel), all on one structure. The junction's potential comes from a slab of 416 atoms, with about 15 Å or more of each crystal, k-points that span 38 Å or more, a Gaussian smearing of 0.1 eV and no search for lower electronic states. Each crystal's potential comes from a bulk run of its own. The plane waves fade out smoothly around 450 eV in r²SCAN, 360 eV in PBEsol and 570 eV in LAK. The conductance per area, G, is averaged over the electrons' energies at 300 K, with the atoms at rest, and is summed over 52 inequivalent k-points in r²SCAN, on a fixed mesh of 10×10. With G₁ and G₂ the perfect crystals' ballistic conductances, the specific resistance is 1/G − (1/G₁ + 1/G₂)/2, a formula that takes the arriving electrons' directions to be randomised. 1 fΩ m² is 10⁻¹⁵ Ω m².", "adhesion": "The work of adhesion parts two materials. A bare lead is left with a perfect, pure face, for which any atoms come from or go to its bulk, and a film stays on its other side. The stack has the same layers from both ends, so only its upper side was parted. Each half keeps the stack's plane lattice, and was shaken and relaxed by r²SCAN+rVV10, with no search for reconstructions. The energies are single points with 16 k-points and 0.15 eV of smearing, extrapolated to none, each with a search for lower electronic states, which tries other magnetic orders in r²SCAN+rVV10 only. rev-vdW-DF2 and vdW-DF-cx use r²SCAN+rVV10's structures, scaled evenly to their own mean volume of the two leads."}, "checks_and_errors": {"resistance": "This method missed its lab check. On sharp joins of 27 pairs of elemental metals, the main method differed from the resistances measured in cold, mostly sputtered multilayers by a factor of 1.8 on average, with 16 too high, and several off by over threefold. A magnet counted by a quarter of the sum of its two spins' resistances. Without the 4 pairs that mix most in those samples the mean factor was 1.6. Where two pairs' measurements differ by over 75%, it ordered them rightly 83% of the time. Through a layer of h-BN it was many orders of magnitude under the one measurement, whose transferred sheet may not have been in clean contact. We found no usable measurement for a conducting liner, a residue or a compound's join. As a second code, SIESTA with TBtrans repeated 88 of our smaller junctions in PBEsol, on the same structures and by the same formula. Of those, 53 had a liner or residue, and 81 were drawn at random. It gave no result on 2 more. It hadn't finished 2 more. Our DFT code's whole resistance differed from SIESTA's by a median 1.9%, and by at most 17%.", "adhesion": "Works of adhesion missed our lab check, on 12 similar pairs, nearly all with Cu. Clean cells at 0 K differed from the measurements, most of which were made hot, by 99% of their size on average (10 too high).", "our_tests_of_these_stacks": "In 12 stacks, longer leads with refined k-points moved the resistance by under 4%, but by 9% through graphene. In eight, denser k-points moved the work by under 1%. Relaxing 4 Å more of each lead moved the work by up to 3%, and the resistance by up to 4% in six joins and by 5, 9 and 21% through three crystalline films. In 11 such stacks drawn at random, a search of twice the effort from another seed found a form over 0.01 J/m² lower once, by 0.08 J/m². The match matters more: Mo(001) | TiN(001) | Mo(001) had about three times the resistance and twice the adhesion with Mo[100] along TiN[110], atom for atom, as with their cube axes aligned, at 8:9 cells.", "limits": "The film has no vacancies or grain boundaries, and its atoms are at rest, so it lacks a real film's own resistivity, and its resistance needn't rise with its thickness. A real liner is often amorphous, off its formula or oxidised. A small repeat has no widely spaced misfit dislocations, and fixes the crystals' orientation and strain."}, "layers_in_r²SCAN+rVV10": {"lower Cu": {"crystal": "fcc", "surface_cells": 19, "principal_strains_in_the_plane_percent": [0.1, 0.1], "strain_along_the_normal_percent": -0.1}, "2H-MoS2": {"crystal": "2H", "surface_cells": 12, "principal_strains_in_the_plane_percent": [-0.1, -0.1], "height_from_its_lowest_atom_to_its_highest_A": 3.33, "mean_and_largest_distance_of_an_atom_from_its_crystal's_site_A": [0.06, 0.12], "least_angle_between_its_closest_rows_and_those_of_the_crystal_below_deg": 7}, "upper Cu": {"crystal": "fcc", "surface_cells": 19, "principal_strains_in_the_plane_percent": [0.1, 0.1], "strain_along_the_normal_percent": -0.1, "least_angle_between_its_closest_rows_and_those_of_the_crystal_below_deg": 7, "orientation": "the lower lead's, turned by 180° about the normal"}, "atoms_added_to_the_lower_and_the_upper_lead's_perfect_face": [0, 0]}, "resistance": {"by_method": {"r²SCAN": {"specific_resistance_fOhm_m2": 2.29, "conductance_per_fOhm_m2": 0.3148, "perfect_crystal's_ballistic_conductance_per_fOhm_m2": 1.12, "percent_of_channels_reflected": 72.0, "change_in_the_resistance_on_every_other_k_point_percent": -0.2}, "PBEsol": {"specific_resistance_fOhm_m2": 2.54, "conductance_per_fOhm_m2": 0.2913, "perfect_crystal's_ballistic_conductance_per_fOhm_m2": 1.12, "percent_of_channels_reflected": 74.0, "change_in_the_resistance_on_every_other_k_point_percent": -0.2}, "LAK": {"specific_resistance_fOhm_m2": 2.0, "conductance_per_fOhm_m2": 0.3454, "perfect_crystal's_ballistic_conductance_per_fOhm_m2": 1.12, "percent_of_channels_reflected": 69.2, "change_in_the_resistance_on_every_other_k_point_percent": -0.1}}, "range_across_methods_as_percent_of_their_mean": 23.6, "what_it_adds_to_a_via_of_10_by_10_nm_in_r²SCAN_ohm": 22.9}, "adhesion": {"2H-MoS2 | upper Cu": {"work_of_adhesion_J_m2": {"r²SCAN+rVV10": 1.05, "rev-vdW-DF2": 0.84, "vdW-DF-cx": 1.01}, "work_functions_of_the_parted_faces_in_r²SCAN+rVV10_eV": {"lower half": 4.7, "upper half": 4.94}}}, "bonds_and_charges_in_r²SCAN+rVV10": {"lower Cu | 2H-MoS2": {"spacing_of_the_two_first_layers_A": 2.3, "their_ranges_of_heights_A": [0.22, 0.17], "pairs_of_the_two_materials": {"Cu-S": {"shortest_A": 2.29, "within_2.84_A": {"per_nm2": 14.4, "mean_A": 2.47}}}, "atoms_at_the_interface": {"lower Cu": {"Cu": {"atoms": 19, "mean_bader_charge_e": 0.07}}, "2H-MoS2": {"S": {"atoms": 12, "mean_bader_charge_e": -0.75}}}}, "2H-MoS2 | upper Cu": {"spacing_of_the_two_first_layers_A": 2.3, "their_ranges_of_heights_A": [0.16, 0.21], "pairs_of_the_two_materials": {"S-Cu": {"shortest_A": 2.3, "within_2.84_A": {"per_nm2": 17.2, "mean_A": 2.53}}, "Mo-Cu": {"shortest_A": 3.89}}, "atoms_at_the_interface": {"2H-MoS2": {"S": {"atoms": 12, "mean_bader_charge_e": -0.75}}, "upper Cu": {"Cu": {"atoms": 19, "mean_bader_charge_e": 0.07}}}}, "the leads' deeper relaxed planes": {"lower Cu": {"Cu": {"atoms": 38, "mean_bader_charge_e": 0.01}}, "upper Cu": {"Cu": {"atoms": 38, "mean_bader_charge_e": 0.01}}}, "net_bader_charge_e_per_nm2": {"lower Cu": 1.5, "2H-MoS2": -3.1, "upper Cu": 1.5}}, "structure": {"about": "The relaxed slab. Its first 38 atoms and its next 38 are perfect crystal, which the lower and the upper lead continue.", "cell_A": [[10.9833, 0.0, 0.0], [-5.4916, 9.5118, 0.0], [0.0, 0.0, 37.0]], "atoms_A": [["Cu", 0.289, 8.844, 8.554], ["Cu", 2.312, 7.342, 8.554], ["Cu", 4.336, 5.841, 8.554], ["Cu", 6.359, 4.339, 8.554], ["Cu", 8.382, 2.837, 8.554], ["Cu", -0.578, 1.335, 8.554], ["Cu", -4.046, 9.345, 8.554], ["Cu", -2.023, 7.843, 8.554], ["Cu", 0.0, 6.341, 8.554], ["Cu", 2.023, 4.839, 8.554], ["Cu", 4.046, 3.337, 8.554], ["Cu", 6.07, 1.836, 8.554], ["Cu", 8.093, 0.334, 8.554], ["Cu", 4.625, 8.344, 8.554], ["Cu", 6.648, 6.842, 8.554], ["Cu", -2.312, 5.34, 8.554], ["Cu", -0.289, 3.838, 8.554], ["Cu", 1.734, 2.336, 8.554], ["Cu", 3.757, 0.834, 8.554], ["Cu", 1.734, 8.677, 6.5], ["Cu", 3.757, 7.176, 6.5], ["Cu", 5.781, 5.674, 6.5], ["Cu", 7.804, 4.172, 6.5], ["Cu", -1.156, 2.67, 6.5], ["Cu", 0.867, 1.168, 6.5], ["Cu", -2.601, 9.178, 6.5], ["Cu", -0.578, 7.676, 6.5], ["Cu", 1.445, 6.174, 6.5], ["Cu", 3.468, 4.672, 6.5], ["Cu", 5.492, 3.171, 6.5], ["Cu", 7.515, 1.669, 6.5], ["Cu", 9.538, 0.167, 6.5], ["Cu", 6.07, 8.177, 6.5], ["Cu", -2.89, 6.675, 6.5], ["Cu", -0.867, 5.173, 6.5], ["Cu", 1.156, 3.671, 6.5], ["Cu", 3.179, 2.169, 6.5], ["Cu", 5.203, 0.668, 6.5], ["Cu", 3.356, 4.742, 28.578], ["Cu", 1.333, 6.244, 28.578], ["Cu", -0.69, 7.746, 28.578], ["Cu", -2.713, 9.248, 28.578], ["Cu", 0.755, 1.238, 28.578], ["Cu", -1.268, 2.74, 28.578], ["Cu", 7.692, 4.242, 28.578], ["Cu", 5.669, 5.744, 28.578], ["Cu", 3.645, 7.246, 28.578], ["Cu", 1.622, 8.747, 28.578], ["Cu", 5.091, 0.738, 28.578], ["Cu", 3.067, 2.239, 28.578], ["Cu", 1.044, 3.741, 28.578], ["Cu", -0.979, 5.243, 28.578], ["Cu", -3.002, 6.745, 28.578], ["Cu", 5.958, 8.247, 28.578], ["Cu", 9.426, 0.237, 28.578], ["Cu", 7.403, 1.739, 28.578], ["Cu", 5.38, 3.241, 28.578], ["Cu", 4.802, 4.576, 30.632], ["Cu", 2.778, 6.077, 30.632], ["Cu", 0.755, 7.579, 30.632], ["Cu", -1.268, 9.081, 30.632], ["Cu", 2.2, 1.071, 30.632], ["Cu", 0.177, 2.573, 30.632], ["Cu", -1.846, 4.075, 30.632], ["Cu", 7.114, 5.577, 30.632], ["Cu", 5.091, 7.079, 30.632], ["Cu", 3.067, 8.581, 30.632], ["Cu", 6.536, 0.571, 30.632], ["Cu", 4.512, 2.072, 30.632], ["Cu", 2.489, 3.574, 30.632], ["Cu", 0.466, 5.076, 30.632], ["Cu", -1.557, 6.578, 30.632], ["Cu", -3.58, 8.08, 30.632], ["Cu", 10.871, 0.07, 30.632], ["Cu", 8.848, 1.572, 30.632], ["Cu", 6.825, 3.074, 30.632], ["Cu", -4.047, 9.36, 14.57], ["Cu", -2.018, 7.869, 14.601], ["Cu", 0.025, 6.384, 14.619], ["Cu", 1.995, 4.854, 14.604], ["Cu", 3.963, 3.314, 14.73], ["Cu", 6.053, 1.811, 14.789], ["Cu", 8.157, 0.321, 14.762], ["Cu", 4.664, 8.339, 14.643], ["Cu", 6.618, 6.876, 14.636], ["Cu", -2.327, 5.435, 14.725], ["Cu", -0.279, 3.936, 14.699], ["Cu", 1.699, 2.358, 14.614], ["Cu", 3.729, 0.799, 14.688], ["Cu", 0.333, 8.802, 14.719], ["Cu", 2.361, 7.313, 14.66], ["Cu", 4.29, 5.826, 14.648], ["Cu", 6.295, 4.371, 14.767], ["Cu", 8.396, 2.902, 14.788], ["Cu", -0.536, 1.386, 14.7], ["Cu", -2.599, 9.193, 12.59], ["Cu", -0.569, 7.704, 12.616], ["Cu", 1.449, 6.197, 12.607], ["Cu", 3.464, 4.66, 12.631], ["Cu", 5.482, 3.167, 12.729], ["Cu", 7.518, 1.688, 12.749], ["Cu", 9.546, 0.194, 12.674], ["Cu", 6.066, 8.186, 12.585], ["Cu", -2.905, 6.692, 12.625], ["Cu", -0.893, 5.203, 12.647], ["Cu", 1.131, 3.687, 12.613], ["Cu", 3.176, 2.163, 12.646], ["Cu", 5.213, 0.672, 12.701], ["Cu", 1.755, 8.7, 12.68], ["Cu", 3.767, 7.186, 12.62], ["Cu", 5.769, 5.672, 12.653], ["Cu", 7.783, 4.194, 12.727], ["Cu", -1.172, 2.704, 12.696], ["Cu", 0.851, 1.188, 12.6], ["Cu", -1.145, 9.029, 10.589], ["Cu", 0.876, 7.529, 10.592], ["Cu", 2.896, 6.007, 10.588], ["Cu", 4.921, 4.494, 10.61], ["Cu", 6.937, 3.005, 10.647], ["Cu", 8.951, 1.514, 10.631], ["Cu", -0.011, 0.007, 10.582], ["Cu", -3.466, 8.013, 10.572], ["Cu", -1.446, 6.518, 10.591], ["Cu", 0.569, 5.016, 10.589], ["Cu", 2.599, 3.502, 10.593], ["Cu", 4.634, 2.006, 10.622], ["Cu", 6.654, 0.517, 10.632], ["Cu", 3.181, 8.525, 10.605], ["Cu", 5.205, 7.001, 10.583], ["Cu", 7.225, 5.5, 10.609], ["Cu", -1.748, 4.009, 10.621], ["Cu", 0.27, 2.513, 10.591], ["Cu", 2.309, 1.012, 10.579], ["S", 8.594, 3.117, 17.062], ["S", 0.342, 1.572, 16.935], ["S", 3.164, 0.003, 16.914], ["S", 0.375, 7.926, 16.99], ["S", 3.116, 6.331, 16.968], ["S", 5.911, 4.697, 17.033], ["S", 5.893, 1.589, 17.063], ["S", 8.558, 0.007, 17.019], ["S", 5.854, 7.88, 16.892], ["S", -2.35, 6.25, 16.971], ["S", 0.374, 4.708, 16.981], ["S", 3.185, 3.173, 16.986], ["Mo", -0.53, 3.133, 18.578], ["Mo", 2.211, 1.557, 18.507], ["Mo", -0.545, 9.49, 18.575], ["Mo", 2.2, 7.908, 18.58], ["Mo", 4.962, 6.326, 18.542], ["Mo", 7.711, 4.724, 18.618], ["Mo", 7.698, 1.561, 18.649], ["Mo", 4.958, 9.481, 18.517], ["Mo", -3.284, 7.902, 18.487], ["Mo", -0.533, 6.309, 18.563], ["Mo", 2.219, 4.733, 18.561], ["Mo", 4.967, 3.149, 18.625], ["S", 8.657, 3.143, 20.225], ["S", 0.412, 1.52, 20.09], ["S", -2.414, 9.471, 20.075], ["S", 0.345, 7.899, 20.171], ["S", 3.15, 6.337, 20.156], ["S", 5.865, 4.783, 20.191], ["S", 5.836, 1.534, 20.223], ["S", 3.179, 9.475, 20.163], ["S", 5.894, 7.926, 20.067], ["S", -2.389, 6.365, 20.126], ["S", 0.397, 4.713, 20.17], ["S", 3.102, 3.107, 20.145], ["Cu", -0.958, 5.244, 22.515], ["Cu", -2.926, 6.735, 22.386], ["Cu", 5.964, 8.214, 22.344], ["Cu", 9.355, 0.203, 22.404], ["Cu", 7.364, 1.751, 22.524], ["Cu", 5.397, 3.287, 22.519], ["Cu", 3.36, 4.776, 22.518], ["Cu", 1.33, 6.258, 22.552], ["Cu", -0.643, 7.786, 22.441], ["Cu", -2.687, 9.309, 22.348], ["Cu", 0.697, 1.27, 22.358], ["Cu", -1.332, 2.735, 22.455], ["Cu", 7.72, 4.223, 22.507], ["Cu", 5.718, 5.708, 22.427], ["Cu", 3.628, 7.205, 22.437], ["Cu", 1.594, 8.758, 22.517], ["Cu", 5.099, 0.825, 22.445], ["Cu", 3.05, 2.338, 22.402], ["Cu", 1.004, 3.791, 22.459], ["Cu", 0.463, 5.084, 24.54], ["Cu", -1.55, 6.606, 24.48], ["Cu", -3.574, 8.103, 24.393], ["Cu", 10.866, 0.068, 24.4], ["Cu", 8.844, 1.559, 24.489], ["Cu", 6.823, 3.09, 24.532], ["Cu", 4.806, 4.605, 24.517], ["Cu", 2.781, 6.095, 24.534], ["Cu", 0.742, 7.596, 24.534], ["Cu", -1.28, 9.112, 24.442], ["Cu", 2.181, 1.094, 24.402], ["Cu", 0.162, 2.576, 24.454], ["Cu", -1.84, 4.079, 24.521], ["Cu", 7.133, 5.605, 24.471], ["Cu", 5.102, 7.087, 24.435], ["Cu", 3.067, 8.574, 24.486], ["Cu", 6.514, 0.582, 24.521], ["Cu", 4.485, 2.101, 24.487], ["Cu", 2.47, 3.594, 24.493], ["Cu", 1.914, 4.912, 26.555], ["Cu", -0.12, 6.416, 26.553], ["Cu", -2.145, 7.927, 26.509], ["Cu", -4.159, 9.419, 26.486], ["Cu", -0.682, 1.397, 26.515], ["Cu", 8.275, 2.903, 26.546], ["Cu", 6.253, 4.427, 26.544], ["Cu", 4.233, 5.93, 26.542], ["Cu", 2.199, 7.423, 26.552], ["Cu", 0.16, 8.922, 26.544], ["Cu", 3.631, 0.909, 26.513], ["Cu", 1.619, 2.401, 26.515], ["Cu", -0.397, 3.899, 26.546], ["Cu", -2.422, 5.421, 26.535], ["Cu", 6.541, 6.931, 26.508], ["Cu", 4.523, 8.421, 26.51], ["Cu", 7.981, 0.403, 26.539], ["Cu", 5.947, 1.913, 26.545], ["Cu", 3.93, 3.417, 26.539]]}, "run_times": ["r²SCAN+rVV10 relaxation of a bulk crystal, in our DFT code, 2 runs (1 to 6 atoms): 6 to 19 s each on 8 vCPUs (AMD EPYC).", "r²SCAN+rVV10 relaxation of the bulk crystals on their common plane lattice, in our DFT code (6 atoms): 18 s on 16 vCPUs (AMD EPYC).", "search for the stack's forms with the learned potentials PET-MAD-XS and PET-MAD, 2 runs (226 atoms): 813 to 1,207 s each on 16 vCPUs (AMD EPYC, Intel Xeon).", "r²SCAN+rVV10 relaxation of the stack, in our DFT code, 6 runs (223 to 226 atoms): 67 to 113 s each on one H200.", "r²SCAN+rVV10 single point of a strained bulk crystal, in our DFT code (1 atoms): 18 s on 16 vCPUs (AMD EPYC).", "r²SCAN+rVV10 single point, in our DFT code, 3 runs (95 to 226 atoms): 35 to 105 s each on one H200.", "r²SCAN+rVV10 relaxation of one of the parted halves, in our DFT code, 2 runs (95 to 131 atoms): 9 to 21 s each on one H200.", "rev-vdW-DF2 relaxation of a bulk crystal, in our DFT code (1 atoms): 7 s on 8 vCPUs (AMD EPYC).", "rev-vdW-DF2 single point, in our DFT code, 3 runs (95 to 226 atoms): 22 to 62 s each on one H200.", "vdW-DF-cx relaxation of a bulk crystal, in our DFT code (1 atoms): 5 s on 8 vCPUs (AMD EPYC).", "vdW-DF-cx single point, in our DFT code, 3 runs (95 to 226 atoms): 22 to 63 s each on one H200.", "r²SCAN transmission in our DFT code (416 atoms): 206 s on one H200.", "PBEsol transmission in our DFT code (416 atoms): 167 s on one H200.", "LAK transmission in our DFT code (416 atoms): 279 s on one H200."]}